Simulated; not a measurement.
{"material": "amorphous Zr₅₇La₃₃Y₁₀ oxide", "family": "amorphous high-κ oxides", "design": {"base": "Zr", "second": "Y", "second_percent": 10, "third": "La", "third_percent": 33, "fourth": null, "fourth_percent": 0, "nitrogen": 0}, "nominal_atomic_percent": {"La": 11.85, "O": 64.09, "Y": 3.59, "Zr": 20.47}, "method": "One cell of this glass, which learned potentials quenched from the melt and DFT then relaxed. One cell's values scatter about the glass's. Springs kept the hot anions from pairing. So fast a quench leaves more disorder than a real glass has, and the composition may really crystallise or unmix. VASP then calculated the cells in r²SCAN+rVV10 at one k-point, without spin. A cell counts as relaxed if no force is over 0.15 eV/Å. A learned potential proposes how the ions follow a strain or a field, and directions in which it slides are pinned. That can leave one cell's modulus a fifth too high. The moduli are Voigt's averages, an upper bound. Neighbours are counted within 1.32 times the cation's usual distance to its three nearest anions, and their means are over the cations. The mean bond length averages each kind of bond's median. The formation energy is from the elements' crystals and molecules, whose runs had their own cutoff and k-meshes, with no correction. The electrons' responses are plain r²SCAN's. The spectrum is of independent electrons on a finer mesh, with the empty bands raised by HSE06's shift. Tauc's line is fitted where α is 30,000 to 200,000 per cm, and no gap is given where it ends well below the cells' lowest transitions. The index is at 633 nm, from ε∞ in a finite field, with that spectrum's dispersion.", "check_against_measurements": {"summary": "Against measurements on dense films and bulk glasses of oxides and oxynitrides, this method's mean error, and its root-mean-square error in a change, were: density 1% low and 5% (45 cases); Young's modulus 18% low and 21% (29 cases); index 1% high and 3% (34 cases); dielectric constant κ 3% low and 37% (76 cases); Tauc gap 13% low and 23% (31 cases, and 1 with no value). Over amorphous materials of all sorts, they were 1% high and 2% for 50 bond lengths, and 1% high and 13% for 53 coordination numbers. No formation energy or thermal conductivity was compared.", "properties": {"density": {"bar": "met", "least_change_taken_as_resolved": "12%"}, "Young's modulus": {"bar": "missed, with an error in a change of 21% (23% among films), against a bar of 11% and 64% for predicting no change", "least_change_taken_as_resolved": "26%"}, "refractive index": {"bar": "missed, with an error in a change of 4.1% among films, against a bar of 3.5% and 19% for predicting no change", "least_change_taken_as_resolved": "7%"}, "dielectric constant κ": {"bar": "missed, with an error in a change of 37% (45% among films), against a bar of 15% and 90% for predicting no change", "least_change_taken_as_resolved": "57%"}, "Tauc gap": {"bar": "missed, with an error in a change of 23%, against a bar of 9% and 39% for predicting no change", "least_change_taken_as_resolved": "26%"}, "mean bond length": {"bar": "missed, with an error in a change of 2.7% among films, against a bar of 2% and 22% for predicting no change", "least_change_taken_as_resolved": "4%"}, "mean coordination number": {"bar": "missed, with an error in a change of 13% (15% among films), against a bar of 10% and 69% for predicting no change", "least_change_taken_as_resolved": "17%"}}}, "known_limit": "In the comparison with measurements, five of nine films with much La or Zr had a calculated κ of 1.6 to 1.8 times the measured one, though two of LaLuO₃ had a third too little. So a rise in κ that comes from adding either may not be real.", "atoms_in_the_cell": {"La": 12, "O": 66, "Y": 4, "Zr": 21}, "density_g_per_cm3": 5.648, "youngs_modulus_gpa": 106.786, "mean_coordination": 6.405, "mean_bond_length_angstrom": 2.254, "formation_energy_ev_per_atom": -3.725, "bulk_modulus_gpa": 93.55, "shear_modulus_gpa": 40.766, "failures": [], "structure_from_the_learned_potential": {"cubic_cell_side_angstrom": 11.379, "positions_angstrom": {"La": [[9.196, 3.625, 11.161], [6.727, 1.114, 9.781], [3.263, 3.267, 10.95], [4.26, 9.206, 7.346], [6.188, 6.159, 9.591], [5.731, 4.446, 5.484], [9.383, 2.695, 4.693], [1.358, 0.002, 5.164], [0.488, 2.996, 8.705], [0.414, 2.228, 2.078], [9.812, 11.285, 11.29], [9.526, 10.443, 3.551]], "O": [[8.118, 8.204, 1.377], [2.351, 0.975, 2.753], [9.319, 4.95, 6.004], [7.097, 5.464, 7.231], [6.077, 8.984, 2.545], [2.335, 4.802, 1.34], [5.393, 8.15, 11.277], [1.602, 9.601, 9.927], [4.496, 2.393, 1.491], [10.533, 5.379, 1.279], [10.485, 8.923, 11.295], [11.126, 6.992, 5.388], [1.458, 6.492, 3.473], [0.638, 7.232, 8.007], [3.733, 7.757, 3.552], [2.508, 1.998, 5.508], [1.992, 4.954, 9.743], [10.791, 6.492, 10.349], [2.583, 0.932, 11.168], [7.717, 5.381, 0.847], [0.866, 9.392, 3.589], [0.022, 10.893, 1.507], [3.819, 7.29, 9.15], [7.696, 10.255, 10.269], [5.192, 5.693, 2.073], [5.595, 11.284, 0.56], [4.016, 10.171, 9.608], [4.198, 4.064, 7.264], [10.2, 9.586, 8.515], [10.723, 7.737, 2.141], [2.73, 2.156, 8.857], [1.036, 4.596, 7.044], [10.113, 2.243, 6.998], [9.09, 1.459, 9.541], [7.846, 0.668, 4.331], [10.405, 10.85, 6.058], [0.356, 3.423, 11.098], [6.426, 6.71, 4.828], [8.161, 10.908, 1.62], [1.107, 9.235, 6.307], [7.497, 2.641, 6.349], [3.173, 9.811, 5.02], [5.83, 10.165, 5.637], [10.048, 4.535, 8.637], [9.236, 7.424, 7.428], [8.803, 6.257, 3.702], [3.734, 4.437, 4.138], [6.557, 3.27, 3.161], [8.158, 7.449, 10.117], [7.932, 11.135, 7.585], [2.921, 9.674, 1.195], [8.959, 8.702, 5.132], [7.151, 2.407, 0.469], [0.32, 0.567, 8.874], [5.125, 4.506, 10.884], [10.978, 3.991, 3.573], [4.853, 0.117, 3.155], [10.817, 1.064, 3.894], [9.789, 1.905, 1.156], [3.203, 7.271, 6.306], [1.656, 7.519, 0.067], [7.396, 3.754, 9.425], [5.49, 1.044, 7.841], [5.162, 1.921, 5.431], [6.387, 8.278, 8.066], [2.918, 11.369, 7.361]], "Y": [[2.778, 5.759, 7.805], [6.893, 6.905, 2.653], [3.858, 2.262, 3.721], [6.767, 1.117, 2.288]], "Zr": [[4.849, 9.628, 3.964], [3.481, 8.552, 10.704], [9.492, 7.082, 0.511], [0.815, 9.101, 1.588], [10.569, 8.834, 6.482], [10.817, 5.974, 3.392], [3.629, 0.192, 1.321], [8.233, 6.788, 5.635], [3.324, 5.83, 2.847], [8.082, 8.878, 8.747], [1.996, 8.029, 4.844], [8.325, 3.882, 7.71], [0.905, 5.467, 11.377], [0.156, 8.296, 9.658], [6.137, 4.031, 1.253], [2.313, 0.059, 9.272], [6.684, 0.637, 6.096], [9.878, 0.435, 7.814], [10.869, 5.772, 7.165], [6.735, 9.519, 0.634], [3.782, 2.005, 7.059]]}}, "structure_relaxed_by_dft": {"cubic_cell_side_angstrom": 11.366, "positions_angstrom": {"La": [[9.177, 3.595, 11.137], [6.71, 1.104, 9.779], [3.27, 3.273, 10.967], [4.229, 9.176, 7.334], [6.205, 6.122, 9.564], [5.753, 4.428, 5.462], [9.304, 2.732, 4.586], [1.34, 0.009, 5.159], [0.486, 3.001, 8.703], [0.405, 2.2, 2.05], [9.786, 11.268, 11.295], [9.525, 10.432, 3.561]], "O": [[8.114, 8.195, 1.388], [2.345, 0.962, 2.751], [9.318, 4.956, 5.995], [7.108, 5.452, 7.217], [6.075, 8.983, 2.543], [2.339, 4.764, 1.337], [5.381, 8.108, 11.288], [1.605, 9.598, 9.952], [4.555, 2.433, 1.547], [10.503, 5.338, 1.256], [10.477, 8.922, 11.307], [11.14, 6.987, 5.376], [1.456, 6.486, 3.446], [0.585, 7.29, 7.97], [3.729, 7.742, 3.538], [2.472, 2.017, 5.53], [1.972, 4.939, 9.744], [10.784, 6.494, 10.338], [2.616, 0.935, 11.174], [7.715, 5.395, 0.787], [0.8, 9.373, 3.581], [0.064, 10.911, 1.482], [3.821, 7.267, 9.129], [7.678, 10.242, 10.256], [5.207, 5.656, 2.11], [5.586, 11.271, 0.555], [4.017, 10.138, 9.588], [4.213, 4.074, 7.248], [10.178, 9.591, 8.522], [10.707, 7.686, 2.112], [2.745, 2.159, 8.868], [1.03, 4.605, 7.06], [10.032, 2.252, 6.983], [9.123, 1.459, 9.557], [7.828, 0.656, 4.33], [10.408, 10.828, 6.059], [0.351, 3.386, 11.094], [6.393, 6.736, 4.834], [8.142, 10.877, 1.617], [1.14, 9.232, 6.309], [7.452, 2.672, 6.284], [3.148, 9.806, 4.973], [5.794, 10.177, 5.657], [10.035, 4.534, 8.644], [9.227, 7.412, 7.437], [8.779, 6.241, 3.717], [3.735, 4.431, 4.143], [6.774, 3.29, 3.153], [8.143, 7.46, 10.097], [7.912, 11.149, 7.585], [2.92, 9.645, 1.21], [8.961, 8.692, 5.152], [7.132, 2.395, 0.431], [0.341, 0.57, 8.831], [5.139, 4.496, 10.879], [10.968, 3.987, 3.539], [4.86, 0.122, 3.152], [10.789, 1.065, 3.902], [9.712, 1.9, 1.227], [3.174, 7.254, 6.291], [1.669, 7.489, 0.083], [7.389, 3.725, 9.38], [5.491, 1.091, 7.837], [5.135, 1.918, 5.402], [6.389, 8.262, 7.998], [2.933, 0.0, 7.353]], "Y": [[2.788, 5.744, 7.789], [6.877, 6.906, 2.669], [3.798, 2.259, 3.737], [6.782, 1.122, 2.281]], "Zr": [[4.85, 9.612, 3.967], [3.483, 8.513, 10.697], [9.438, 7.035, 0.494], [0.801, 9.083, 1.567], [10.592, 8.815, 6.492], [10.799, 5.976, 3.388], [3.636, 0.159, 1.338], [8.2, 6.799, 5.654], [3.322, 5.822, 2.842], [8.066, 8.881, 8.707], [1.984, 8.026, 4.821], [8.337, 3.852, 7.674], [0.889, 5.454, 0.016], [0.144, 8.309, 9.662], [6.151, 4.019, 1.26], [2.326, 0.064, 9.27], [6.669, 0.645, 6.088], [9.87, 0.439, 7.799], [10.844, 5.777, 7.167], [6.729, 9.5, 0.629], [3.777, 2.02, 7.061]]}}, "run_times": ["melt and quench on the learned potential PET-MAD-S 1.6 (with VASP's single points, to correct its pressure), 6 runs (98 to 103 atoms): 11,632 to 12,731 s each on 4 vCPUs (AMD EPYC).", "r²SCAN+rVV10 relaxation in VASP, 6 runs (98 to 103 atoms): 596 to 1,356 s each on 16 vCPUs (AMD EPYC).", "r²SCAN response to a field in VASP, 4 runs (98 to 103 atoms): 2,577 to 6,155 s each on 16 vCPUs (AMD EPYC).", "r²SCAN+rVV10 force constants in VASP, 4 runs (98 to 103 atoms): 956 to 1,408 s each on 16 vCPUs (AMD EPYC).", "r²SCAN+rVV10 elastic constants in VASP, 6 runs (98 to 103 atoms): 1,080 to 2,565 s each on 16 vCPUs (AMD EPYC).", "HSE06 levels in VASP, 4 runs (98 to 103 atoms): 334 to 826 s each on 16 vCPUs (AMD EPYC).", "r²SCAN optical spectrum in VASP, 4 runs (98 to 103 atoms): 807 to 1,560 s each on 16 vCPUs (AMD EPYC, Intel Xeon)."]}